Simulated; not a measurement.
{"formula": "Sc4RuGa3", "space_group": "Pmm2", "property": "plasma frequency and Fermi velocity", "method": {"name": "r²SCAN", "program": "The DFT code and BoltzTraP2 26.3.1", "known_error": "In our tests on 28 metals, its plasma frequencies missed the measured ones by 13% in the median and were mostly too high, most of all in the magnets Fe and FeSn, at 1.7 and 2.6 times the measured."}, "notes": ["BoltzTraP2 interpolated the bands from 600 irreducible k-points. The sums over the Fermi surface are at 300 K, without spin–orbit coupling. The plasma frequency is Drude's, unscreened. All electrons are taken to have one mean free path λ, which isn't calculated. Correlations that make electrons heavier are left out."], "caution": "The crystal's structure or ground state is in some doubt; see the notes after the results.", "values": {"plasma_frequency_eV": 3.11, "rms_fermi_velocity_1e5_m_per_s": 3.29, "resistivity_times_mean_free_path_1e-16_ohm_m2": 18.4, "lowest_plasma_frequency_eV": 1.67, "highest_plasma_frequency_eV": 4.2, "resistivity_times_mean_free_path_along_best_axis_1e-16_ohm_m2": 11.4, "resistivity_times_mean_free_path_along_worst_axis_1e-16_ohm_m2": 54.2}, "structure": {"cell": {"a": 3.465, "b": 4.221, "c": 10.377}, "sites": [["Sc", "1a", 0, 0, 0], ["Sc", "1b", 0, 0.5, 0.3241], ["Sc", "1c", 0.5, 0, 0.5329], ["Sc", "1d", 0.5, 0.5, 0.8103], ["Ru", "1a", 0, 0, 0.743], ["Ga", "1b", 0, 0.5, 0.5916], ["Ga", "1c", 0.5, 0, 0.244], ["Ga", "1d", 0.5, 0.5, 0.093]], "relaxed_in": "r²SCAN", "starting_structure": "a calculated one from the Alexandria database"}, "ground_state": {"method": "r²SCAN", "program": "dft", "energy_above_hull_meV_per_atom": 79, "magnetic_order": "none"}, "notes_on_the_results": {"notes": ["The plasma frequency is 4.20 eV along a, 2.93 along b and 1.67 along c, with a root mean square of 3.11. On their own k-mesh, these sums have 0.65 states per eV and atom at the Fermi level.", "The resistivity times λ is 11.4 × 10⁻¹⁶ Ω m² along a, 17.5 along b and 54.2 along c, with a harmonic mean of 18.4.", "The remaining notes are on the crystal's structure and ground state.", "Another structure of this formula, one from Alexandria in space group P4/mmm, lies 68 meV per atom below the crystal."]}, "run_times": {"this_property": ["r²SCAN single point with band energies (8 atoms, 294 k-points, bands at 100 k-points): 33 s on 4 vCPUs (Intel Xeon).", "r²SCAN single point with band energies, 4 runs (8 atoms, 294 k-points): from 9 s (bands at 600 k-points) to 20 s (bands at 320 k-points) on 16 vCPUs, summing to 59 s.", "BoltzTraP2, band interpolation and Boltzmann transport, 3 runs (8 atoms, 7 bands): from 3 s (100 irreducible k-points) to 3 s (600 irreducible k-points) on 4 vCPUs (AMD EPYC), summing to 9 s.", "Together these used 19 vCPU-minutes."]}}